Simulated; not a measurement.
{"material": "amorphous Ta₅₃W₂₄Si₂₃ oxide", "family": "optical oxide films and glasses", "design": {"base": "Ta", "second": "W", "second_percent": 24, "third": "Si", "third_percent": 23, "fourth": null, "fourth_percent": 0}, "nominal_atomic_percent": {"O": 71.47, "Si": 6.56, "Ta": 15.12, "W": 6.85}, "method": "The learned potential PET-MAD-S 1.6 cooled 6 melts of about 100 atoms (starting temperature 4100 to 4500 K) at 91 to 99 K/ps, with its pressure corrected to DFT's, to 45% of their starting temperature, and then to 300 K in a few ps. r²SCAN+rVV10 then relaxed each glass's atoms and volume at 0 K. Springs kept the hot anions from pairing. So fast a quench leaves more disorder than a real glass has, and the composition may really crystallise or unmix. VASP then calculated the cells in r²SCAN+rVV10 at one k-point, without spin. A cell counts as relaxed if no force is over 0.15 eV/Å. A learned potential proposes how the ions follow a strain or a field, and directions in which it slides are pinned. That can leave one cell's modulus a fifth too high. The moduli are Voigt's averages, an upper bound. Neighbours are counted within 1.32 times the cation's usual distance to its three nearest anions, and their means are over the cations. The mean bond length averages each kind of bond's median. The formation energy is from the elements' crystals and molecules, whose runs had their own cutoff and k-meshes, with no correction. The electrons' responses are plain r²SCAN's. The spectrum is of independent electrons on a finer mesh, with the empty bands raised by HSE06's shift. Tauc's line is fitted where α is 30,000 to 200,000 per cm, and no gap is given where it ends well below the cells' lowest transitions. The index is at 633 nm, from ε∞ in a finite field, with that spectrum's dispersion.", "check_against_measurements": {"summary": "Against measurements on dense films and bulk glasses of oxides and oxynitrides, this method's mean error, and its root-mean-square error in a change, were: density 1% low and 5% (45 cases); Young's modulus 18% low and 21% (29 cases); index 1% high and 3% (34 cases); dielectric constant κ 3% low and 37% (76 cases); Tauc gap 13% low and 23% (31 cases, and 1 with no value). Over amorphous materials of all sorts, they were 1% high and 2% for 50 bond lengths, and 1% high and 13% for 53 coordination numbers. No formation energy or thermal conductivity was compared.", "properties": {"density": {"bar": "met", "least_change_taken_as_resolved": "12%"}, "Young's modulus": {"bar": "missed, with an error in a change of 21% (23% among films), against a bar of 11% and 64% for predicting no change", "least_change_taken_as_resolved": "26%"}, "refractive index": {"bar": "missed, with an error in a change of 4.1% among films, against a bar of 3.5% and 19% for predicting no change", "least_change_taken_as_resolved": "7%"}, "dielectric constant κ": {"bar": "missed, with an error in a change of 37% (45% among films), against a bar of 15% and 90% for predicting no change", "least_change_taken_as_resolved": "57%"}, "Tauc gap": {"bar": "missed, with an error in a change of 23%, against a bar of 9% and 39% for predicting no change", "least_change_taken_as_resolved": "26%"}, "mean bond length": {"bar": "missed, with an error in a change of 2.7% among films, against a bar of 2% and 22% for predicting no change", "least_change_taken_as_resolved": "4%"}, "mean coordination number": {"bar": "missed, with an error in a change of 13% (15% among films), against a bar of 10% and 69% for predicting no change", "least_change_taken_as_resolved": "17%"}}}, "density_g_per_cm3": {"mean": 5.752, "standard_error": 0.144, "cells": 6}, "youngs_modulus_gpa": {"mean": 66.878, "standard_error": 5.029, "cells": 6}, "refractive_index": {"mean": 1.921, "standard_error": 0.027, "cells": 4}, "static_dielectric_constant": {"mean": 12.835, "standard_error": 0.643, "cells": 4}, "tauc_gap_ev": {"mean": 4.248, "standard_error": 0.017, "cells": 4}, "mean_coordination": {"mean": 5.058, "standard_error": 0.028, "cells": 6}, "mean_bond_length_angstrom": {"mean": 1.863, "standard_error": 0.002, "cells": 6}, "formation_energy_ev_per_atom": {"mean": -2.767, "standard_error": 0.004, "cells": 6}, "reuss_lower_bound_on_youngs_modulus_gpa": 59.982, "neighbours": {"O": {"Si": {"number": 0.379, "median_distance_angstrom": 1.624}, "Ta": {"number": 1.157, "median_distance_angstrom": 1.941}, "W": {"number": 0.486, "median_distance_angstrom": 1.861}}, "Si": {"O": {"number": 4.05, "median_distance_angstrom": 1.624}}, "Ta": {"O": {"number": 5.5, "median_distance_angstrom": 1.941}}, "W": {"O": {"number": 5.073, "median_distance_angstrom": 1.861}}}, "spectrum": {"note": "Near and below the gap it includes the defect states that so fast a quench leaves.", "photon_energy_ev": [3.2, 3.7, 4.2, 4.7, 5.2, 5.7, 6.2, 6.7, 7.2], "epsilon_2": [0.0, 0.0, 0.022, 0.38, 1.544, 2.978, 3.802, 4.222, 4.071]}, "notes_on_the_results": {"remarks": ["HSE06's highest filled and lowest empty levels at Γ, which may be a defect's, lie 4.09, 4.00, 4.36, 4.02 eV apart in the cells. It puts the six levels on each side of the gap 1.06 eV further apart, on average, than r²SCAN does.", "Tauc's line is fitted to the cells' mean r²SCAN spectrum of independent electrons, raised by that much, where α is 30,000 to 200,000 cm⁻¹. α first reaches 10,000 cm⁻¹ at 4.45 eV and 100,000 cm⁻¹ at 5.00 eV.", "The cells' own indices are 1.968, 1.919, 1.844, 1.953, and those cells' mean density is 5.830 g/cm³."]}, "run_times": ["melt and quench on the learned potential PET-MAD-S 1.6 (with VASP's single points, to correct its pressure), 6 runs (98 to 102 atoms): 7,112 to 13,125 s each on 4 vCPUs (AMD EPYC, Intel Xeon).", "r²SCAN+rVV10 relaxation in VASP, 6 runs (98 to 102 atoms): 431 to 3,355 s each on 16 vCPUs (AMD EPYC, Intel Xeon).", "r²SCAN response to a field in VASP, 4 runs (98 to 102 atoms): 2,924 to 4,131 s each on 16 vCPUs (AMD EPYC).", "r²SCAN+rVV10 force constants in VASP, 4 runs (98 to 102 atoms): 646 to 1,448 s each on 16 vCPUs (AMD EPYC, Intel Xeon).", "r²SCAN+rVV10 elastic constants in VASP, 6 runs (98 to 102 atoms): 1,119 to 1,983 s each on 16 vCPUs (AMD EPYC, Intel Xeon).", "HSE06 levels in VASP, 4 runs (98 to 102 atoms): 333 to 467 s each on 16 vCPUs (AMD EPYC, Intel Xeon).", "r²SCAN optical spectrum in VASP, 4 runs (98 to 102 atoms): 645 to 1,363 s each on 16 vCPUs (AMD EPYC, Intel Xeon).", "r²SCAN response to a field in VASP (again, by damped steps, as the Born charges had missed their sum rule), 2 runs (98 to 101 atoms): 4,200 to 6,031 s each on 16 vCPUs (AMD EPYC)."]}